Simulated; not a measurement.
{"material": "amorphous Nb₆₉Ta₁₈Ti₁₃ oxide", "family": "optical oxide films and glasses", "design": {"base": "Nb", "second": "Ti", "second_percent": 13, "third": "Ta", "third_percent": 18, "fourth": null, "fourth_percent": 0}, "nominal_atomic_percent": {"Nb": 20.09, "O": 70.89, "Ta": 5.24, "Ti": 3.78}, "method": "One cell of this glass, which learned potentials quenched from the melt and DFT then relaxed. One cell's values scatter about the glass's. Springs kept the hot anions from pairing. So fast a quench leaves more disorder than a real glass has, and the composition may really crystallise or unmix. VASP then calculated the cells in r²SCAN+rVV10 at one k-point, without spin. A cell counts as relaxed if no force is over 0.15 eV/Å. A learned potential proposes how the ions follow a strain or a field, and directions in which it slides are pinned. That can leave one cell's modulus a fifth too high. The moduli are Voigt's averages, an upper bound. Neighbours are counted within 1.32 times the cation's usual distance to its three nearest anions, and their means are over the cations. The mean bond length averages each kind of bond's median. The formation energy is from the elements' crystals and molecules, whose runs had their own cutoff and k-meshes, with no correction. The electrons' responses are plain r²SCAN's. The spectrum is of independent electrons on a finer mesh, with the empty bands raised by HSE06's shift. Tauc's line is fitted where α is 30,000 to 200,000 per cm, and no gap is given where it ends well below the cells' lowest transitions. The index is at 633 nm, from ε∞ in a finite field, with that spectrum's dispersion.", "check_against_measurements": {"summary": "Against measurements on dense films and bulk glasses of oxides and oxynitrides, this method's mean error, and its root-mean-square error in a change, were: density 1% low and 5% (45 cases); Young's modulus 18% low and 21% (29 cases); index 1% high and 3% (34 cases); dielectric constant κ 3% low and 37% (76 cases); Tauc gap 13% low and 23% (31 cases, and 1 with no value). Over amorphous materials of all sorts, they were 1% high and 2% for 50 bond lengths, and 1% high and 13% for 53 coordination numbers. No formation energy or thermal conductivity was compared.", "properties": {"density": {"bar": "met", "least_change_taken_as_resolved": "12%"}, "Young's modulus": {"bar": "missed, with an error in a change of 21% (23% among films), against a bar of 11% and 64% for predicting no change", "least_change_taken_as_resolved": "26%"}, "refractive index": {"bar": "missed, with an error in a change of 4.1% among films, against a bar of 3.5% and 19% for predicting no change", "least_change_taken_as_resolved": "7%"}, "dielectric constant κ": {"bar": "missed, with an error in a change of 37% (45% among films), against a bar of 15% and 90% for predicting no change", "least_change_taken_as_resolved": "57%"}, "Tauc gap": {"bar": "missed, with an error in a change of 23%, against a bar of 9% and 39% for predicting no change", "least_change_taken_as_resolved": "26%"}, "mean bond length": {"bar": "missed, with an error in a change of 2.7% among films, against a bar of 2% and 22% for predicting no change", "least_change_taken_as_resolved": "4%"}, "mean coordination number": {"bar": "missed, with an error in a change of 13% (15% among films), against a bar of 10% and 69% for predicting no change", "least_change_taken_as_resolved": "17%"}}}, "atoms_in_the_cell": {"Nb": 21, "O": 73, "Ta": 5, "Ti": 4}, "density_g_per_cm3": 5.062, "youngs_modulus_gpa": 74.472, "mean_coordination": 5.667, "mean_bond_length_angstrom": 1.959, "formation_energy_ev_per_atom": -2.932, "static_dielectric_constant": 25.552, "refractive_index": 2.248, "tauc_gap_ev": 4.124, "bulk_modulus_gpa": 45.777, "shear_modulus_gpa": 30.302, "electronic_dielectric_constant": 4.783, "hse06_gap_between_levels_at_gamma_ev": 4.206, "failures": [], "structure_from_the_learned_potential": {"cubic_cell_side_angstrom": 11.121, "positions_angstrom": {"Nb": [[2.777, 3.709, 2.714], [8.443, 9.952, 5.421], [0.123, 0.716, 9.556], [4.615, 5.341, 9.981], [6.03, 4.678, 3.736], [8.121, 10.139, 9.06], [9.724, 3.376, 7.49], [3.29, 8.349, 10.221], [10.709, 4.662, 4.601], [1.927, 10.351, 3.967], [4.457, 1.988, 11.076], [6.923, 6.833, 6.176], [8.645, 9.58, 1.689], [1.767, 0.581, 1.136], [1.318, 7.684, 6.189], [0.318, 6.343, 8.843], [3.345, 7.067, 2.156], [8.017, 6.555, 9.391], [1.892, 2.424, 5.46], [3.403, 0.303, 8.084], [7.935, 2.269, 10.402]], "O": [[6.343, 5.831, 10.259], [0.123, 7.953, 7.495], [1.327, 1.958, 10.596], [2.973, 5.579, 3.224], [7.828, 7.305, 1.838], [3.015, 1.507, 6.682], [7.264, 6.354, 4.327], [3.83, 3.874, 10.78], [9.165, 4.284, 5.628], [8.254, 8.031, 6.215], [3.288, 7.126, 5.576], [3.171, 11.041, 2.496], [0.482, 1.81, 1.799], [10.163, 8.501, 1.234], [0.92, 10.217, 2.297], [7.617, 5.817, 7.689], [1.163, 8.758, 4.571], [1.115, 3.68, 3.857], [1.201, 0.683, 4.841], [1.437, 7.357, 2.073], [7.715, 10.27, 7.264], [1.633, 4.337, 1.32], [7.384, 0.721, 9.477], [1.337, 7.804, 10.346], [8.14, 9.882, 11.084], [0.744, 10.582, 11.005], [7.399, 8.276, 9.189], [7.968, 2.2, 1.172], [5.523, 0.789, 1.041], [7.758, 0.506, 4.714], [3.404, 0.228, 0.027], [9.369, 0.066, 2.14], [6.729, 3.172, 4.597], [3.822, 6.912, 9.148], [9.512, 2.573, 3.615], [9.818, 7.18, 9.399], [2.846, 8.988, 0.942], [4.798, 10.401, 7.203], [4.576, 4.701, 8.2], [9.822, 1.565, 10.744], [10.055, 5.619, 3.096], [8.221, 8.989, 3.67], [8.616, 3.518, 9.117], [5.012, 9.108, 10.928], [6.131, 2.867, 10.559], [10.46, 5.188, 7.789], [3.191, 9.742, 9.13], [2.527, 9.077, 6.876], [3.771, 6.506, 0.457], [0.446, 6.108, 5.302], [10.114, 10.246, 5.572], [3.641, 9.958, 4.711], [9.926, 10.49, 8.974], [6.509, 9.646, 2.034], [3.125, 2.351, 4.05], [7.393, 4.577, 2.319], [4.486, 8.619, 2.68], [8.733, 5.638, 10.972], [1.958, 6.22, 7.587], [0.218, 3.182, 6.07], [2.834, 4.136, 6.037], [4.242, 1.511, 9.181], [5.324, 7.426, 7.105], [10.856, 2.234, 8.395], [4.756, 3.869, 2.699], [1.502, 0.264, 8.38], [3.131, 2.234, 1.41], [5.918, 8.484, 4.951], [0.592, 4.951, 10.106], [5.349, 6.419, 2.757], [8.601, 2.071, 6.736], [5.302, 5.306, 5.515], [10.022, 3.845, 1.143]], "Ta": [[4.654, 10.189, 1.297], [4.293, 8.9, 6.155], [3.737, 5.546, 6.691], [6.415, 7.998, 3.144], [8.75, 5.619, 1.701]], "Ti": [[8.23, 2.223, 4.94], [9.64, 1.97, 1.882], [0.823, 8.632, 0.931], [0.483, 3.569, 0.231]]}}, "structure_relaxed_by_dft": {"cubic_cell_side_angstrom": 11.141, "positions_angstrom": {"Nb": [[2.765, 3.721, 2.708], [8.447, 9.943, 5.428], [0.128, 0.722, 9.566], [4.634, 5.338, 10.007], [6.028, 4.682, 3.718], [8.126, 10.156, 9.081], [9.753, 3.404, 7.497], [3.311, 8.366, 10.247], [10.721, 4.678, 4.607], [1.927, 10.367, 3.983], [4.467, 1.986, 11.107], [6.924, 6.83, 6.172], [8.659, 9.583, 1.693], [1.752, 0.592, 1.153], [1.337, 7.698, 6.176], [0.325, 6.411, 8.87], [3.35, 7.087, 2.16], [8.026, 6.558, 9.396], [1.899, 2.432, 5.46], [3.429, 0.293, 8.089], [7.951, 2.27, 10.426]], "O": [[6.369, 5.851, 10.271], [0.143, 7.97, 7.501], [1.309, 1.966, 10.638], [2.973, 5.58, 3.22], [7.828, 7.313, 1.825], [3.003, 1.493, 6.7], [7.269, 6.363, 4.323], [3.827, 3.868, 10.789], [9.193, 4.367, 5.665], [8.267, 8.023, 6.212], [3.288, 7.148, 5.553], [3.161, 11.069, 2.515], [0.475, 1.791, 1.845], [10.185, 8.498, 1.258], [0.921, 10.213, 2.307], [7.626, 5.82, 7.689], [1.154, 8.767, 4.572], [1.117, 3.678, 3.868], [1.201, 0.689, 4.847], [1.437, 7.352, 2.068], [7.744, 10.275, 7.276], [1.622, 4.331, 1.314], [7.389, 0.712, 9.515], [1.349, 7.829, 10.374], [8.17, 9.863, 11.096], [0.751, 10.608, 11.036], [7.414, 8.278, 9.179], [7.974, 2.226, 1.19], [5.53, 0.801, 1.071], [7.745, 0.476, 4.704], [3.406, 0.22, 0.043], [9.36, 0.066, 2.136], [6.757, 3.193, 4.588], [3.842, 6.92, 9.188], [9.521, 2.589, 3.628], [9.84, 7.211, 9.428], [2.859, 8.994, 0.959], [4.823, 10.418, 7.202], [4.593, 4.731, 8.215], [9.826, 1.586, 10.795], [10.063, 5.624, 3.099], [8.231, 8.994, 3.668], [8.611, 3.501, 9.106], [5.021, 9.128, 10.968], [6.138, 2.871, 10.596], [10.505, 5.202, 7.841], [3.225, 9.754, 9.142], [2.538, 9.099, 6.881], [3.791, 6.505, 0.471], [0.468, 6.111, 5.311], [10.118, 10.257, 5.578], [3.644, 9.967, 4.713], [9.932, 10.54, 8.997], [6.524, 9.661, 2.032], [3.138, 2.364, 4.056], [7.393, 4.613, 2.304], [4.494, 8.636, 2.693], [8.765, 5.636, 10.967], [1.986, 6.249, 7.599], [0.207, 3.189, 6.073], [2.835, 4.138, 6.066], [4.265, 1.484, 9.21], [5.305, 7.416, 7.105], [10.873, 2.262, 8.45], [4.754, 3.864, 2.676], [1.52, 0.254, 8.435], [3.123, 2.228, 1.408], [5.948, 8.496, 4.967], [0.613, 4.997, 10.131], [5.346, 6.43, 2.754], [8.666, 2.081, 6.704], [5.295, 5.318, 5.496], [10.035, 3.857, 1.138]], "Ta": [[4.649, 10.222, 1.317], [4.307, 8.911, 6.158], [3.741, 5.567, 6.702], [6.421, 8.009, 3.141], [8.779, 5.629, 1.686]], "Ti": [[8.232, 2.185, 4.924], [9.641, 1.967, 1.882], [0.826, 8.655, 0.949], [0.465, 3.608, 0.191]]}}, "run_times": ["melt and quench on the learned potential PET-MAD-S 1.6 (with VASP's single points, to correct its pressure), 6 runs (96 to 103 atoms): 8,356 to 9,609 s each on 4 vCPUs (AMD EPYC).", "r²SCAN+rVV10 relaxation in VASP, 6 runs (96 to 103 atoms): 626 to 1,619 s each on 16 vCPUs (AMD EPYC, Intel Xeon).", "r²SCAN response to a field in VASP, 4 runs (103 atoms): 1,712 to 4,495 s each on 16 vCPUs (AMD EPYC, Intel Xeon).", "r²SCAN response to a field in VASP (again, by damped steps, as the Born charges had missed their sum rule), 2 runs (103 atoms): 2,911 to 6,015 s each on 16 vCPUs (AMD EPYC, Intel Xeon).", "r²SCAN+rVV10 force constants in VASP, 4 runs (103 atoms): 638 to 1,384 s each on 16 vCPUs (AMD EPYC, Intel Xeon).", "r²SCAN+rVV10 elastic constants in VASP, 6 runs (96 to 103 atoms): 1,057 to 2,577 s each on 16 vCPUs (AMD EPYC, Intel Xeon).", "HSE06 levels in VASP, 4 runs (103 atoms): 324 to 402 s each on 16 vCPUs (AMD EPYC, Intel Xeon).", "r²SCAN optical spectrum in VASP, 4 runs (103 atoms): 794 to 1,436 s each on 16 vCPUs (AMD EPYC, Intel Xeon)."]}